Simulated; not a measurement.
{"formula": "UPuFeIr", "space_group": "F-43m", "property": "plasma frequency and Fermi velocity", "method": {"name": "r²SCAN", "program": "The DFT code and BoltzTraP2 26.3.1", "known_error": "In our tests on 28 metals, its plasma frequencies missed the measured ones by 13% in the median and were mostly too high, most of all in the magnets Fe and FeSn, at 1.7 and 2.6 times the measured."}, "notes": ["BoltzTraP2 interpolated the bands from 256 irreducible k-points. The sums over the Fermi surface are at 300 K, without spin–orbit coupling. The plasma frequency is Drude's, unscreened. All electrons are taken to have one mean free path λ, which isn't calculated. Correlations that make electrons heavier are left out.", "In reality an actinide's 5f bands are much changed by spin–orbit coupling and by correlation, which are left out, so these figures are only a rough guide wherever those bands reach the Fermi level.", "These are the figures of the magnetic order that is given, and can change much with that order.", "The remaining notes are on the crystal's structure and ground state.", "r²SCAN puts the magnetic metals Cr, Fe and Co too low in energy beside many of their compounds, so one that has been made can seem unstable, most of all where that element is among its competing phases.", "A partly filled 5f shell has several states in r²SCAN, and a calculation can end in one that is up to 0.1 eV per atom above the lowest, with another gap and another ranking of the magnetic orders. In our tests, r²SCAN's volumes for metals with moments on uranium, plutonium or americium ran from 6% too small to 15% too large.", "The ground state's moments on uranium and plutonium are the spins alone, without the orbital moments that spin–orbit coupling brings. The real moments on uranium and plutonium, and their order, may be quite different, and in many such metals they vanish.", "r²SCAN can give a metal moments that are too large, or that the real one lacks, and can choose the wrong order."], "caution": "The crystal's structure or ground state is in some doubt; see the notes after the results.", "structure": {"cell": {"a": 6.514}, "sites": [["U", "4a", 0, 0, 0], ["Pu", "4c", 0.25, 0.25, 0.25], ["Fe", "4b", 0.5, 0.5, 0.5], ["Ir", "4d", 0.75, 0.75, 0.75]], "relaxed_in": "r²SCAN", "starting_structure": "a calculated one from the Alexandria database"}, "values": {"plasma_frequency_eV": 3.21, "rms_fermi_velocity_1e5_m_per_s": 2.84, "resistivity_times_mean_free_path_1e-16_ohm_m2": 14.2, "spin_polarisation_of_current_percent": 23}, "ground_state": {"method": "r²SCAN", "program": "dft", "energy_above_hull_meV_per_atom": 54, "magnetic_order": "ferrimagnetic"}, "notes_on_the_results": {"notes": ["The mean plasma frequency is 2.52 eV for the majority spin and 1.99 eV for the minority spin, which add in squares. In these sums the two spins have 0.62 and 0.22 states per eV and atom, with root-mean-square velocities of 2.59 and 3.45 × 10⁵ m/s. With one relaxation time, the current's spin polarisation is 23%, in favour of the majority spin.", "The remaining notes are on the crystal's structure and ground state.", "DFT can miss strong correlation in the 5f bands of uranium and plutonium, so the real states at the Fermi level may be quite different."]}, "run_times": {"this_property": ["r²SCAN single point with band energies, 3 runs (4 atoms, 15×15×15 k-mesh, spin-polarised): from 2.4 min (bands at 45 k-points) to 3.6 min (bands at 256 k-points) on 4 vCPUs (Intel Xeon), summing to 9.3 min.", "r²SCAN single point with band energies, 2 runs (4 atoms, 15×15×15 k-mesh, bands at 320 k-points, spin-polarised): 61 s to 3.0 min each on 16 vCPUs (Intel Xeon).", "BoltzTraP2, band interpolation and Boltzmann transport, 3 runs (4 atoms, 10 bands): from 7 s (45 irreducible k-points) to 12 s (256 irreducible k-points) on 4 vCPUs (AMD EPYC), summing to 26 s.", "Together these used 1.7 vCPU-hours."]}}